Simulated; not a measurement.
{"formula": "PdIn", "space_group": "P2_13", "property": "Bader charges", "method": {"name": "r²SCAN, with Bader's analysis of the density", "program": "our DFT code", "known_error": "In our tests on over 100 crystals, our DFT code's and VASP's mean charges of an element differed by 0.01 e in the median, and by about 0.3 e at most, in perchlorates, where our DFT code's match a calculation with all the electrons."}, "notes": ["A Bader charge is not an oxidation state: in a salt it's usually smaller, and in an alloy it also counts how the atoms share the space.", "Our own script averages the atoms' charges, and gives any maximum of the density on a bond between two like atoms of a non-metal or metalloid to those atoms.", "Electrons between the atoms, as in an electride, count as an atom's unless the density has a maximum there."], "values": {"mean_charges_e": {"Pd": -0.58, "In": 0.58}, "mean_basin_volumes_Å3": {"Pd": 18.9, "In": 16.9}}, "structure": {"cell": {"a": 5.229}, "sites": [["Pd", "4a", 0.1036, 0.1036, 0.1036], ["In", "4a", 0.4074, 0.4074, 0.4074]], "relaxed_in": "r²SCAN", "starting_structure": "a calculated one from the Alexandria database"}, "ground_state": {"method": "r²SCAN", "program": "our DFT code", "energy_above_hull_meV_per_atom": 0, "magnetic_order": "none"}, "run_times": {"this_property": ["Our DFT code, r²SCAN single point with Bader charges (8 atoms, 686 k-points): 28 s on 4 vCPUs (AMD EPYC)."]}}